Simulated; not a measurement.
{"formula": "C4H7ClN2Na2O4S", "space_group": "Imma", "property": "self-trapping of a carrier as a small polaron", "of": {"carrier": "hole"}, "method": {"name": "r²SCAN+rVV10 supercell at one k-point, searched from several distortions in PBEsol, with the carrier's self-interaction avoided by taking its energy from an orbital of the distorted, neutral cell and its forces from a run with a twentieth of it", "program": "VASP 6.6.1, with our DFT code for the permittivities", "known_error": "In 34 cases in oxides and halides, of which only three were free holes, it agreed with measurement on whether a carrier traps itself."}, "notes": ["Only a few of the crystal's bonds and sites were distorted, so a trap elsewhere isn't ruled out.", "The remaining notes are on the crystal's structure and ground state.", "The gap in r²SCAN+rVV10 is typically 20 to 30% too narrow, by our tests."], "structure": {"cell": {"a": 6.419, "b": 16.696, "c": 8.745}, "sites": [["Na", "8g", 0.25, 0.0061, 0.25], ["C", "4e", 0, 0.25, 0.0371], ["C", "4e", 0, 0.25, 0.3585], ["C", "8h", 0, 0.1773, 0.279], ["O", "8h", 0, 0.0812, 0.6475], ["O", "8h", 0, 0.1078, 0.3363], ["N", "8h", 0, 0.1816, 0.1198], ["H", "4e", 0, 0.25, 0.4821], ["H", "8h", 0, 0.0964, 0.539], ["H", "8h", 0, 0.1307, 0.7064], ["H", "8h", 0, 0.1284, 0.0616], ["S", "4e", 0, 0.25, 0.8459], ["Cl", "4a", 0, 0, 0]], "relaxed_in": "r²SCAN+rVV10", "starting_structure": "a measured one from the Crystallography Open Database"}, "values": {"trapping_energy_eV": 0.0}, "ground_state": {"method": "r²SCAN+rVV10", "program": "our DFT code", "energy_above_hull_meV_per_atom": 73, "magnetic_order": "none"}, "notes_on_the_results": {"notes": ["The supercell has 84 atoms, and its images lie 10.0 Å apart. In that cell, at one mean-value k-point, away from Γ, VASP relaxed six starting distortions with PBEsol, in which none bound the hole, and then the likeliest of them with r²SCAN+rVV10. In r²SCAN+rVV10, at that k-point, the undistorted cell's highest filled orbital is 49% on S, 24% on N and 22% on C, counting only what lies within spheres about the atoms.", "No self-trapped hole was found. From the likeliest starting structure it spread too far to count as localised in both functionals, even when the forces that it exerts on the atoms were artificially increased. So the trapping energy is given as 0. A large polaron, wider than the cell, isn't ruled out.", "A starting distortion around a single atom was calculated for S, C and O, and for no other element. A lower state may have been missed, since the starting structures covered not the site of N."]}, "run_times": {"this_property": ["Our DFT code, r²SCAN single point (42 atoms, 24 k-points): 13 s on 4 vCPUs (AMD EPYC).", "Our DFT code, r²SCAN single point (42 atoms, 96 k-points): 10 s on 16 vCPUs (AMD EPYC).", "Our DFT code, r²SCAN single point with band energies (42 atoms, 24 k-points, bands at 46 k-points): 16 s on 16 vCPUs (AMD EPYC).", "Our DFT code, r²SCAN single point with band energies (42 atoms, 24 k-points, bands at 4 k-points): 13 s on 4 vCPUs (AMD EPYC).", "Our DFT code, r²SCAN DFPT Γ-point phonons, permittivity and Born charges with their ground state (42 atoms, 24 k-points, further k-points of its own for the field's response): 86 s on 16 vCPUs (AMD EPYC).", "pydefect, finite-size charge corrections, 3 runs: 2 to 4 s each on 4 vCPUs, summing to 9 s."]}}